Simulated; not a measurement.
{"formula": "KCu(CO3)F", "space_group": "Pmc2_1", "property": "dielectric response", "method": {"name": "r²SCAN finite displacements for the vibrations and the Born charges, by forces and Berry phases, and HSE06 perturbation theory for the electronic permittivity, at 0 K, in its magnetic order", "program": "dft", "known_error": "In our tests of this method on magnetic insulators in which HSE06 gave a value, most of them with a U, the electronic permittivity was typically 5% from the measured one (12 crystals, whose mean errors reached 10%), and the static one typically 7% (15, many measured at room temperature, whose mean errors reached 21%)."}, "notes": ["Perturbation theory here doesn't take r²SCAN with spin, so the electronic permittivity is HSE06's, on the same structure.", "The indices and the reflectance, at normal incidence, hold well below the gap and above the vibrations, and the polarisability is by Clausius and Mossotti's relation. A single permittivity is a mean over directions, and the single index and the reflectance follow from the mean electronic permittivity. The principal indices are listed lowest first, and the birefringence is their spread.", "Tensors have x along a and y in the plane of a and b, and a Born tensor is that of the atom at its site's listed position, with a row for each direction of the field. An element's sites are numbered in the structure's order.", "The listed frequencies are harmonic, at Γ and transverse, with each degenerate set given once. Stability away from Γ wasn't calculated.", "The static permittivity is for a cell that keeps its shape, so it leaves out any part from a piezoelectric strain.", "The remaining notes are on the crystal's structure and ground state.", "r²SCAN can choose the wrong magnetic order, or give one to a crystal that really has none."], "caution": "Some of these results are doubtful; see the notes after them.", "values": {"static_permittivity": 5.76, "electronic_permittivity": 2.63, "ionic_permittivity": 3.14, "refractive_index": 1.62, "principal_refractive_indices": [1.55, 1.606, 1.702], "birefringence": 0.152, "reflectance_below_the_gap": 0.056, "electronic_polarisability_Å3_per_formula_unit": 7.54, "static_permittivity_tensor": [[4.67, 0, 0], [0, 6.52, 0], [0, 0, 6.1]], "electronic_permittivity_tensor": [[2.4, 0, 0], [0, 2.58, 0], [0, 0, 2.9]], "born_charges_e": [{"site": "K", "mean": 1.22, "tensor": [[1.25, 0, 0], [0, 1.23, -0.03], [0, 0.06, 1.19]]}, {"site": "Cu", "mean": 2.15, "tensor": [[2.33, 0, 0], [0, 1.81, -0.23], [0, -0.33, 2.32]]}, {"site": "C", "mean": 2.13, "tensor": [[0.33, 0, 0], [0, 2.74, -0.59], [0, 1.44, 3.3]]}, {"site": "O1", "mean": -1.46, "tensor": [[-0.64, 0, 0], [0, -1.24, -0.25], [0, -1.04, -2.5]]}, {"site": "O2", "mean": -1.54, "tensor": [[-0.68, 0, 0], [0, -1.71, 0.89], [0, 0.27, -2.25]]}, {"site": "O3", "mean": -1.38, "tensor": [[-0.61, 0, 0], [0, -2.09, -0.06], [0, 0.65, -1.44]]}, {"site": "F", "mean": -1.12, "tensor": [[-1.99, 0, 0], [0, -0.75, -0.1], [0, -0.04, -0.61]]}], "infrared_active_frequencies_cm-1": [91, 97, 111, 125, 131, 146, 150, 171, 175, 176, 187, 188, 227, 234, 252, 262, 312, 337, 373, 417, 422, 724, 733, 751, 757, 823, 1086, 1090, 1377, 1430, 1511, 1567], "permittivity_that_each_adds": [0.05, 0.06, 0.0, 0.0, 0.4, 0.02, 0.0, 0.91, 0.22, 0.09, 0.0, 0.2, 0.01, 0.01, 0.0, 0.25, 0.0, 0.09, 0.26, 0.03, 0.25, 0.01, 0.01, 0.0, 0.0, 0.01, 0.0, 0.0, 0.08, 0.09, 0.08, 0.01], "other_optical_frequencies_cm-1": [70, 129, 154, 236, 272, 423, 822], "highest_polar_longitudinal_frequency_cm-1": 1592}, "structure": {"cell": {"a": 3.967, "b": 5.055, "c": 8.967}, "sites": [["K", "2a", 0, 0.2074, 0], ["Cu", "2b", 0.5, 0.2924, 0.3453], ["C", "2b", 0.5, 0.2836, 0.6636], ["O", "2b", 0.5, 0.1477, 0.5417], ["O", "2b", 0.5, 0.1679, 0.7884], ["O", "2b", 0.5, 0.4599, 0.1539], ["F", "2a", 0, 0.3115, 0.3503]], "relaxed_in": "r²SCAN", "starting_structure": "a measured one from the Crystallography Open Database"}, "ground_state": {"method": "r²SCAN", "program": "dft", "energy_above_hull_meV_per_atom": 0, "magnetic_order": "antiferromagnetic"}, "notes_on_the_results": {"notes": ["Of the 3.14 that the ions add to the mean permittivity, 0.91 comes from the vibration at 171 cm⁻¹ (kinetic energy 49% O and 36% K), 0.40 from that at 131 cm⁻¹ (77% K and 11% Cu) and 0.26 from that at 373 cm⁻¹ (56% O and 35% Cu). The polar vibrations' mean frequency, weighted by what each adds and taken over inverse squares, is 190 cm⁻¹. That leaves out those under 97 cm⁻¹, which together add only 0.05.", "The lowest optical vibration's kinetic energy is 49% Cu, 26% O, 13% F and 11% K, and the highest one's 71% C and 29% O.", "Where the gap without exact exchange is narrow or closed, as it is here, HSE06's electronic permittivity can be far off.", "For comparison, the crystal was relaxed again and calculated wholly in PBEsol, with a U of 7 eV on Cu. Its volume there is 0.4% smaller. Its gap on the k-mesh is then 1.62 eV. That gives a mean electronic permittivity of 3.33 and a static one of 6.90, with the lowest vibration at 70 cm⁻¹. That relaxation, and any run in PBEsol with phonons or Berry phases, count in this record's times, but not in its values.", "The remaining notes are on the crystal's structure and ground state.", "Without a U, the gap in r²SCAN of a compound with moments on an open d shell can be several times too narrow."]}, "run_times": {"this_property": ["r²SCAN finite-difference Γ-point phonons with their ground state (28 atoms, 72 k-points, spin-polarised): 9.5 min on 16 vCPUs (AMD EPYC).", "r²SCAN single point with Berry-phase polarisation, 29 runs (28 atoms, 200 k-points, spin-polarised): 24 s to 2.1 min each on 16 vCPUs (AMD EPYC), summing to 36 min.", "HSE06 single point (28 atoms, 24 k-points, spin-polarised): 73 s on 16 vCPUs (AMD EPYC).", "HSE06 DFPT permittivity and Born charges with their ground state (28 atoms, 24 k-points, further k-points of its own for the field's response, spin-polarised): 5.8 min on 32 vCPUs (AMD EPYC).", "PBEsol+U single point, 2 runs (28 atoms, 45 k-points, spin-polarised): 22 to 24 s each on 4 vCPUs (AMD EPYC).", "PBEsol+U single point (28 atoms, 108 k-points, spin-polarised): 21 s on 16 vCPUs (AMD EPYC).", "PBEsol+U search for the lowest filling of the orbitals (28 atoms, 12 k-points, spin-polarised, light settings): 21 s on 4 vCPUs (AMD EPYC).", "PBEsol+U relaxation (28 atoms, 45 k-points, spin-polarised, 7 steps): 24 s on 16 vCPUs (AMD EPYC).", "PBEsol+U single point with band energies, 3 runs (28 atoms, 108 k-points, spin-polarised): from 23 s (bands at 7 k-points) to 45 s (bands at 56 k-points) on 16 vCPUs (AMD EPYC), summing to 1.7 min.", "PBEsol+U DFPT Γ-point phonons, permittivity and Born charges with their ground state (28 atoms, 54 k-points, further k-points of its own for the field's response, spin-polarised): 3.0 min on 16 vCPUs (AMD EPYC).", "Together these used 17 vCPU-hours."]}}